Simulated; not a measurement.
{"formula": "Ca3Ni2Si4O14", "space_group": "C2/c", "property": "refractive index and optical absorption", "method": {"name": "r²SCAN+U by independent particles, moved to HSE06's gap, without excitons, local fields, phonons or spin–orbit coupling", "program": "dft", "known_error": "We have no test on magnets, and in our tests on 54 other crystals with direct gaps over 1.2 eV, it missed the refractive index measured below the gap by 3% on average."}, "notes": ["The onsets share the error of HSE06's gap. In our tests on 44 magnetic insulators of 3d metals, HSE06 missed the measured gap, mostly an edge of absorption, by 0.7 eV on average, and was usually too wide.", "Coordinates of k are in the reciprocal axes of the conventional cell.", "The remaining notes are on the crystal's structure and ground state.", "In our tests on oxides, the gap in r²SCAN with a U missed measured ones by 0.5 eV on average, and was about as often too wide as too narrow.", "r²SCAN+U can choose the wrong magnetic order, or give one to a crystal that really has none."], "caution": "Some of these results are doubtful; see the notes after them.", "structure": {"cell": {"a": 16.836, "b": 7.502, "c": 9.923, "beta": 123.09}, "sites": [["Ca", "4e", 0, 0.3373, 0.25], ["Ca", "8f", 0.1982, 0.027, 0.4589], ["Ni", "4a", 0, 0, 0], ["Ni", "4e", 0, 0.7907, 0.25], ["Si", "8f", 0.1259, 0.3263, 0.6513], ["Si", "8f", 0.1735, 0.2966, 0.1527], ["O", "8f", 0.0546, 0.3992, 0.6977], ["O", "8f", 0.0644, 0.0339, 0.7173], ["O", "8f", 0.0833, 0.1924, 0.4993], ["O", "8f", 0.0992, 0.1682, 0.0094], ["O", "8f", 0.1634, 0.5045, 0.0911], ["O", "8f", 0.1803, 0.2907, 0.3196], ["O", "8f", 0.2231, 0.2598, 0.8214]], "relaxed_in": "r²SCAN+U (U = 2.4 eV on Ni)", "starting_structure": "a calculated one from the Materials Project"}, "values": {"refractive_index_at_long_wavelengths": 1.84, "electronic_permittivity": 3.37, "refractive_index_at_589_nm": 1.9, "refractive_index_at_589_nm_by_polarisation": {"nearly perpendicular to the bc plane": 1.84, "along b": 1.88, "at 6° from c": 1.97}, "birefringence_at_long_wavelengths": 0.101, "birefringence_at_589_nm": 0.132, "abbe_number": null, "onset_of_direct_absorption_at_1_per_μm_eV": 2.87, "onset_above_band_gap_eV": 0.2, "onset_of_direct_absorption_at_10_per_μm_eV": 3.8, "direct_absorption_at_589_nm_per_μm": 0, "efficiency_of_an_ideal_solar_cell_0.5_μm_thick_by_direct_absorption_percent": 5.8}, "ground_state": {"method": "r²SCAN+U", "program": "dft", "energy_above_hull_meV_per_atom": 34, "magnetic_order": "ferromagnetic", "kind_of_order_is_decided_in_this_method": false}, "notes_on_the_results": {"notes": ["Every transition is moved up by 1.50 eV, which makes the least direct gap 2.75 eV, as in HSE06. The band gap in HSE06 is 2.67 eV, and without a phonon or the flip of a spin nothing is absorbed between the two.", "The transition across r²SCAN+U's least direct gap, at the zone-boundary point k = (0.5, 0.5, 0), is forbidden or nearly so: its Kane energy 2|p|²/m is under 0.01 eV. No transition at that point up to 3.0 eV higher has a mean Kane energy of 1 eV.", "Some polarisation reaches 1 per μm at 2.80 eV, and at 3.23 eV all of them do, a spread of 0.43 eV. The first polarisation lies at 8° from c and the last along a, 66° apart.", "Up to 10 eV, the mean ε₂, smoothed by 0.1 eV, has 5 peaks, of which the lowest in energy and the most prominent are 1.9 at 3.9 eV, 1.7 at 5.3 eV, 1.6 at 6.0 eV and 1.5 at 6.6 eV.", "The mean index rises by 0.0616 from 656 to 486 nm, for an Abbe number of 14.6, which doesn't count, since the crystal absorbs at or near those wavelengths.", "Sunlight (AM1.5G) offers 4.3 mA/cm² above the band gap of 2.67 eV, of which a film 500 nm thick on a mirror, with no reflection at its front, absorbs 2.7 by direct transitions. With only the radiative loss of a perfect absorber with that gap, a film's efficiency would be 5.8%. That is as uncertain as the absorption near the edge.", "The shift exceeds the gap that it corrects, so the strength of the absorption near the edge is uncertain. Where that absorption is strong, the index is uncertain too, even at long wavelengths. In a magnet one shift for all transitions is crude, and those within an ion's own shell, which colour many such crystals, are missing.", "The remaining notes are on the crystal's structure and ground state.", "The magnetic order is undecided, since the lowest states are too close to rank with confidence."]}, "run_times": {"this_property": ["HSE06 single point with band energies (46 atoms, 16 k-points, bands at 3 k-points, spin-polarised): 65 s on 32 vCPUs (AMD EPYC).", "r²SCAN+U single point with independent-particle optics (46 atoms, 128 k-points, 339 bands, k·p interpolation between the k-points, spin-polarised): 5.1 min on 16 vCPUs (AMD EPYC).", "r²SCAN+U single point with independent-particle optics (46 atoms, 128 k-points, 1 k-point for the optics, 107 empty bands, spin-polarised): 4.0 min on 16 vCPUs (AMD EPYC).", "Together these used 3.0 vCPU-hours."]}}